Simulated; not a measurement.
{"formula": "Tl2F3", "space_group": "C2/m", "property": "refractive index and optical absorption", "method": {"name": "r²SCAN by independent particles, moved to HSE06's gap, without excitons, local fields, phonons or spin–orbit coupling", "program": "dft", "known_error": "In our tests on 54 crystals with direct gaps over 1.2 eV, it missed the refractive index measured below the gap by 3% on average, while Abbe numbers were about a quarter too high, and absorption near the edge was often only half the measured."}, "notes": ["If p, d or f levels of Tl form a band edge, spin–orbit coupling mixes them, which can brighten a weak or forbidden transition, though not one that parity forbids, and can shrink the spread between polarisations.", "The onsets share the error of HSE06's gap. In our tests on 150 semiconductors to which it gave 1 to 4 eV, HSE06 missed the measured gap by 0.3 eV on average, and was up to about 1 eV too narrow in ionic ones.", "Coordinates of k are in the reciprocal axes of the conventional cell.", "The remaining notes are on the crystal's structure and ground state.", "The gap of a halide in r²SCAN is typically 25 to 35% too narrow, by our tests."], "caution": "Some of these results are doubtful; see the notes after them.", "structure": {"cell": {"a": 16.141, "b": 4.527, "c": 5.501, "beta": 99.14}, "sites": [["Tl", "4i", 0.05, 0, 0.3263], ["Tl", "4i", 0.3035, 0, 0.2439], ["F", "4i", 0.0852, 0, 0.971], ["F", "4i", 0.1864, 0, 0.506], ["F", "4i", 0.4152, 0, 0.6556]], "relaxed_in": "r²SCAN", "starting_structure": "a calculated one from the Alexandria database"}, "values": {"refractive_index_at_long_wavelengths": 1.93, "electronic_permittivity": 3.72, "refractive_index_at_589_nm": 2.03, "refractive_index_at_589_nm_by_polarisation": {"along b": 1.91, "at 43° from a": 1.95, "at 34° from c": 2.23}, "birefringence_at_long_wavelengths": 0.212, "birefringence_at_589_nm": 0.328, "abbe_number": null, "onset_of_direct_absorption_at_1_per_μm_eV": 2.85, "onset_above_band_gap_eV": 0.52, "onset_of_direct_absorption_at_10_per_μm_eV": 3.36, "direct_absorption_at_589_nm_per_μm": 0, "efficiency_of_an_ideal_solar_cell_0.5_μm_thick_by_direct_absorption_percent": 4.9}, "ground_state": {"method": "r²SCAN", "program": "dft", "energy_above_hull_meV_per_atom": 59, "magnetic_order": "none"}, "notes_on_the_results": {"notes": ["Every transition is moved up by 0.64 eV, which makes the least direct gap 2.85 eV, as in HSE06. The band gap in HSE06 is 2.33 eV, and without phonons nothing is absorbed between the two.", "The transition across r²SCAN's least direct gap, at a point near k = (0.43, 0, 0.4), is weak: its Kane energy 2|p|²/m is 0.32 eV, as a mean over polarisations. The first transition at that point whose mean Kane energy is 1 eV or more lies 0.53 eV higher.", "Some polarisation reaches 1 per μm at 2.85 eV, and at 3.24 eV all of them do, a spread of 0.39 eV. The first polarisation lies at 9° from a and the last along b, 90° apart.", "Up to 10 eV, the mean ε₂, smoothed by 0.1 eV, has peaks of 3.6 at 3.9 eV and 6.5 at 6.1 eV.", "The mean index rises by 0.1099 from 656 to 486 nm, for an Abbe number of 9.4, which doesn't count, since with phonons the crystal would absorb some of that light across its indirect gap.", "Sunlight (AM1.5G) offers 8.5 mA/cm² above the band gap of 2.33 eV, of which a film 500 nm thick on a mirror, with no reflection at its front, absorbs 2.7 by direct transitions. With only the radiative loss of a perfect absorber with that gap, a film's efficiency would be 4.9%. With so indirect a gap a real film also absorbs with a phonon's help, as silicon does, and could be far more efficient."]}, "run_times": {"this_property": ["HSE06 single point with band energies (10 atoms, 48 k-points, bands at 4 k-points): 20 s on 16 vCPUs (Intel Xeon).", "r²SCAN single point with independent-particle optics (10 atoms, 100 k-points, 86 bands, k·p interpolation between the k-points): 55 s on 4 vCPUs (Intel Xeon).", "r²SCAN single point with independent-particle optics (10 atoms, 100 k-points, 1 k-point for the optics, 17 empty bands): 20 s on 4 vCPUs (Intel Xeon).", "Together these used 10 vCPU-minutes."]}}